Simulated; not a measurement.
{"what": "The passage of one Ni atom through graphene with a divacancy whose 4 rim atoms are replaced by O.", "series": ["Metals through graphene with a divacancy whose 4 rim atoms are replaced by O (the metal changes)", "Ni through openings in graphene (the opening changes)"], "method": "Plane-wave PAW DFT in our DFT code, with a smooth cutoff about 540 eV, Gaussian smearing of 0.05 eV, a dipole correction and a search for lower electronic states at each minimum and top. Structures, and every value that names no other method, are from r²SCAN+rVV10 on a shifted 2×2 k-mesh, at its own lattice constant. The values of HSE06+rVV10, rev-vdW-DF2, RPBE are single points at those structures, and not their own minima or saddles. HSE06's rVV10 has our DFT code's own fitted damping. RPBE has no dispersion. Each value under energies includes the change that r²SCAN+rVV10 gave on a shifted 4×4 k-mesh. The periodic cell is neutral, with one guest, and the sheet free-standing, with no substrate, metal film or field. Energies are static, with no zero-point or thermal terms, and with collinear spin and no spin–orbit coupling.", "search": "The learned potential PET-MAD-S 1.6 proposed the structures: it dropped the atom on up to ten spots of each face (or of one, where they're alike) and put it at 16 random places in the sheet, all within 2.5 Å of the defect's middle, and relaxed 9 ways through, of which 3 had their minima relaxed in DFT. The minima and tops given here were then relaxed in r²SCAN+rVV10, with every atom free and the cell fixed, the tops by a climbing elastic band. The atom was also dropped into the widest channel, and straight over the potential's best landing, in r²SCAN+rVV10 itself. The path is the lowest over all those hops, which may be joined through copies by symmetry. Hops that looked far lower than the highest weren't climbed. No path was tried on which the atom stays behind in place of one of the sheet's, so a lower route may exist.", "lab_check": "The barriers are unchecked, as we found no measured one for a metal's passage through a known opening. Against related measurements, mostly on supported sheets or bulk crystals, r²SCAN+rVV10 missed two of our marks. Taking a top under the free atom's energy plus 0.3 eV as passable, it gave 4 of 5 reported outcomes (3 of them inferred with DFT's help), but not the only one that was blocked, Au at bilayer silica. For K on graphene it gave a binding 46% (0.46 eV) stronger, and a height just over 7% lower, than those on graphite, against marks of 25% and 7%. It met our marks on 6 bond lengths in graphene's holes (1.2% off on average; 4 are EXAFS fits of N-doped carbon powders) and on adatoms' sites and magnetism (5 of 6 right, but not Co's site).", "known_errors": "The search can miss a lower path or minimum. A second one, with other random starts and twice the effort, moved 5 of 58 random cases' barriers by over 0.1 eV: one down by 0.4 eV (53%), and four up by 8 to 14%. Another learned potential led DFT to a barrier over 0.1 eV lower in 2 of 27 (by 4 to 5%), and to such a deeper minimum in 1 of 28 (by 7% of its binding). Cells about twice as large moved 10 barriers by 0.05 eV on average (1.5% of their mean, but 45% of the smallest), and their binding energies by up to 7%, though the cases that depend most on the k-mesh weren't among them. In 4 cases VASP, on the same structures, differed by up to 0.02 eV in the barrier (at most 8%) and up to 0.13 eV in the binding energy (29% of that one).", "definitions": "A minimum counts if the guest has pulled none of the sheet's atoms from its place and lies within 3.3 Å of the defect's axis, or else only where no other was found. A landing is the lowest such one that an atom dropped from that side relaxed into, which can lie within the sheet, or at which the proposed paths stopped at over 0.5 Å from the middle on that side, if the way from there has the same top. A barrier is the path's top over that landing, so it leaves out the energy to get away again afterwards. The binding energy is the free atom's and the empty sheet's, less that of the deepest minimum that counts, which needn't lie on the path. A height is over the sheet's middle plane, as that lies about the atom. The solid metal is fcc Ni.", "empty_sheet": {"cell": "C66O4", "unstrained_lattice_constant_A": 2.455, "faces_are_alike": true, "widest_straight_channel_radius_to_the_nuclei_A": 1.9, "buckling_A": 0.01, "cell_moment_muB": {"r²SCAN+rVV10": 0.0, "HSE06+rVV10": 0.0, "rev-vdW-DF2": 0.0, "RPBE": 0.0}, "work_function_of_the_upper_face_eV": 3.96, "about": "This is the lowest form that was found from starts near the plain cut. One whose atoms have hopped to other sites could be lower.", "largest_move_as_the_opening_relaxed_A": 0.1}, "free_atom_moment_muB": {"r²SCAN+rVV10": 2.0, "HSE06+rVV10": 2.0, "rev-vdW-DF2": 2.0, "RPBE": 2.0}, "outcome": "From above the atom relaxes as far as it does from below, so no barrier was found on the way in. What holds it back is the depth of its minimum. Another drop stopped further out, at a height of 1.9 Å and 0.3 eV higher in r²SCAN+rVV10, and the hop in from there wasn't climbed. In r²SCAN+rVV10 the opening holds the atom 0.8 eV more tightly than the perfect sheet does, so getting away costs more than passing. In its deepest minimum the guest has opened a bond of the sheet, and pushed one O 1.7 Å from its site. That minimum still counts, as each atom keeps at least half of its bonds.", "energies": {"barrier_from_above_eV": {"r²SCAN+rVV10": 0.0}, "binding_energy_eV": {"r²SCAN+rVV10": 1.95, "HSE06+rVV10": 1.23, "rev-vdW-DF2": 1.78, "RPBE": 1.08}, "deepest_minimum_over_the_solid_metal_eV": {"r²SCAN+rVV10": 2.9}, "deepest_minimum_over_an_adatom_on_the_perfect_sheet_eV": {"r²SCAN+rVV10": -0.76, "HSE06+rVV10": -0.66, "rev-vdW-DF2": -0.27, "RPBE": -0.32}}, "agreement": {"binding_energy": "The 4 functionals span 0.87 eV (45% of r²SCAN+rVV10's value), and agree on the sign."}, "landing_from_above": {"height_A": 0.02, "nearest_neighbours_A": {"O": [1.93, 1.93, 1.93, 1.93]}, "guest_hirshfeld_moment_muB": 0.91, "guest_bader_charge_e": 0.81, "largest_move_of_a_sheet_atom_A": 0.07, "cell_moment_muB": {"r²SCAN+rVV10": 1.0, "HSE06+rVV10": 1.0, "rev-vdW-DF2": 1.0, "RPBE": 1.0}, "about_the_moments": "On the finer k-mesh r²SCAN+rVV10 gives the cell 1.37 μB, so these moments, and the splitting of any levels, come partly from the coarser one.", "work_function_of_the_upper_face_eV": 3.68}, "deepest_minimum": {"height_A": 0.31, "nearest_neighbours_A": {"C": [1.83, 2.0], "O": [1.94, 2.03]}, "guest_hirshfeld_moment_muB": 1.06, "guest_bader_charge_e": 0.81, "sheet_bonds_opened": ["C–O from 1.38 to 2.74 Å"], "largest_move_of_a_sheet_atom_A": 1.75, "cell_moment_muB": {"r²SCAN+rVV10": 1.98, "HSE06+rVV10": 2.0, "rev-vdW-DF2": 1.01, "RPBE": 1.02}, "work_function_of_the_upper_face_eV": 4.12}, "structures": {"about": "Cartesian positions in Å, from r²SCAN+rVV10, of the guest and of 24 of the sheet's atoms about its way.", "cell": [[14.728, 0.0, 0.0], [-7.364, 12.755, 0.0], [0.0, 0.0, 14.0]], "empty": ["C -1.78 2.49 0.00", "O -0.58 1.81 0.00", "C -1.82 3.88 0.00", "C 1.82 -3.88 0.00", "O 0.58 -1.81 0.00", "C 1.78 -2.49 0.00", "O 1.86 0.41 0.00", "C 3.04 -0.30 0.00", "C 0.63 2.48 0.00", "C 1.84 1.78 0.00", "C -0.59 4.62 0.00", "C 0.63 3.90 0.00", "C 2.98 -1.72 0.00", "C 4.27 0.37 0.00", "C 3.06 2.49 0.00", "C 4.30 1.79 0.00", "C -4.27 -0.37 0.00", "C -3.06 -2.49 0.00", "C -3.04 0.30 0.00", "O -1.86 -0.41 0.00", "C -2.98 1.72 0.00", "C -0.63 -3.90 0.00", "C -1.84 -1.78 0.00", "C -0.63 -2.48 0.00"], "landing_from_above": ["Ni 0.00 0.00 0.03", "C -1.80 2.50 0.02", "O -0.54 1.85 0.02", "C -1.81 3.90 0.01", "C 1.81 -3.90 0.01", "O 0.54 -1.85 0.02", "C 1.80 -2.50 0.02", "O 1.87 0.46 0.02", "C 3.07 -0.30 0.02", "C 0.67 2.54 0.00", "C 1.87 1.85 0.00", "C -0.60 4.64 0.00", "C 0.64 3.94 -0.01", "C 2.97 -1.72 0.02", "C 4.28 0.38 0.01", "C 3.09 2.52 -0.01", "C 4.31 1.80 0.00", "C -4.28 -0.38 0.01", "C -3.09 -2.52 -0.01", "C -3.07 0.30 0.02", "O -1.87 -0.46 0.02", "C -2.97 1.72 0.02", "C -0.64 -3.94 -0.01", "C -1.87 -1.85 0.00", "C -0.67 -2.54 0.00"], "deepest_minimum": ["Ni 1.25 0.11 -0.02", "C -1.80 2.52 0.19", "O -0.60 1.89 0.31", "C -1.84 3.92 0.17", "C 1.83 -3.93 -0.08", "O 0.63 -1.82 -0.18", "C 1.84 -2.54 -0.20", "O 2.31 -0.02 -1.63", "C 3.07 -0.41 -0.65", "C 0.61 2.60 0.30", "C 1.75 1.84 0.30", "C -0.63 4.67 0.19", "C 0.60 3.98 0.23", "C 3.04 -1.82 -0.29", "C 4.27 0.36 -0.23", "C 3.00 2.49 0.14", "C 4.24 1.76 -0.04", "C -4.27 -0.35 0.01", "C -3.05 -2.48 -0.01", "C -3.04 0.32 0.03", "O -1.85 -0.39 -0.03", "C -2.99 1.74 0.11", "C -0.62 -3.89 -0.05", "C -1.83 -1.77 -0.04", "C -0.62 -2.48 -0.09"]}, "run_times": ["relaxation with r²SCAN+rVV10 in our DFT code (2 atoms): 4 s on 8 vCPUs (AMD EPYC).", "starting structures, relaxed by the learned potential PET-MAD-S 1.6 (70 atoms): 58 s on 4 vCPUs (AMD EPYC).", "r²SCAN+rVV10 relaxations in our DFT code, with searches for lower electronic states, 18 runs (70 to 71 atoms): 95 to 722 s each on 16 vCPUs (AMD EPYC, Intel Xeon).", "a search for resting places and paths, by the learned potential PET-MAD-S 1.6 (71 atoms): 1,809 s on 8 vCPUs (AMD EPYC).", "single points in our DFT code, with searches for lower electronic states, by r²SCAN+rVV10, rev-vdW-DF2, RPBE, 4 runs (1 to 71 atoms): 159 to 784 s each on 16 vCPUs (AMD EPYC).", "HSE06+rVV10 single point in our DFT code, started from r²SCAN+rVV10's, with searches for lower electronic states, 4 runs (1 to 71 atoms): 26 to 39 s each on one H200.", "r²SCAN+rVV10 relaxation of the solid metal in our DFT code (1 atoms): 16 s on 8 vCPUs (AMD EPYC)."]}